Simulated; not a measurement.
{"formula": "TaRu", "space_group": "P4/mmm", "property": "relaxed structure and formation energy", "method": {"name": "r²SCAN", "program": "our DFT code", "known_error": "On alloys and other crystals with few anions or none in our tests, it missed measured formation enthalpies by 0.05 eV per atom and volumes by 1.5% on average."}, "notes": ["A learned potential took the relaxation's first steps, and DFT finished it. No distortion of lower symmetry was looked for, except any that an order of spins or orbitals brings, so the crystal may be unstable against one.", "The values with spin–orbit coupling rest on a further run, with no atom moved. All the others leave it out. In our tests on six compounds, our DFT code and VASP differed by 0.01 eV per atom on average in the coupling's effect on the formation energy.", "The hull is built from a list of measured and predicted phases of these elements, in the same method. Most of those were relaxed by a learned potential and then loosely by DFT, which in a few left the potential's cell as it was.", "In our tests the cohesive energies of 22 transition metals missed by 0.4 eV per atom on average, and a compound carries its elements' errors in proportion.", "The states at the Fermi level are averaged over about 0.1 eV.", "The formation energy is relative to bcc Ta and hcp Ru.", "A real form can lie above another if it is made at high pressure or temperature. DFT can also misrank two forms, as r²SCAN puts rutile above anatase, and hcp Co above bcc."], "structure": {"cell": {"a": 3.044, "c": 3.393}, "sites": [["Ta", "1a", 0, 0, 0], ["Ru", "1d", 0.5, 0.5, 0.5]], "relaxed_in": "r²SCAN", "before_relaxation": {"source": "a measured one from the Crystallography Open Database", "space_group": "P4/mmm", "cell": {"a": 3.053, "c": 3.389}, "sites": [["Ta", "1a", 0, 0, 0], ["Ru", "1d", 0.5, 0.5, 0.5]]}}, "values": {"formation_energy_eV_per_atom": -0.352, "energy_above_hull_meV_per_atom": 76, "cohesive_energy_eV_per_atom": 7.48, "band_gap_eV": 0.0, "states_at_fermi_level_per_eV_per_atom": 0.92, "unenhanced_sommerfeld_coefficient_mJ_per_K2_per_mol_of_atoms": 2.17, "density_g_per_cm3": 14.89, "volume_Å3_per_atom": 15.72, "magnetic_order": "none", "formation_energy_with_spin_orbit_eV_per_atom": -0.363, "band_gap_with_spin_orbit_eV": 0.0, "states_at_fermi_level_with_spin_orbit_per_eV_per_atom": 0.91, "dimensions_of_bonding": 3, "is_polar": false, "nearest_neighbours_Å": {"Ta–Ru": 2.74}, "neighbours": {"Ta": "8 Ru at 2.74 Å and 6 Ta (4 at 3.04 and 2 at 3.39 Å)", "Ru": "8 Ta at 2.74 Å and 4 Ru at 3.04 Å"}, "lowest_mixture_of_other_formulas": [{"formula": "Ta3Ru4", "space_group": "Pnma", "share_of_atoms": 0.636, "formation_energy_eV_per_atom": -0.403, "structure_is_by_analogy": true}, {"formula": "Ta5Ru3", "space_group": "Cmmm", "share_of_atoms": 0.364, "formation_energy_eV_per_atom": -0.357, "structure_is_from": "Alexandria"}], "energy_above_that_mixture_meV_per_atom": 34}, "measured": ["Measured at an unlisted temperature: a = 3.053 Å and c = 3.389 Å (Tsukamoto et al., Cryogenics, 1988; COD 1523017). The relaxed volume is 0.5% smaller.", "Measured: density 14.83 g/cm³ (L1_0).", "Measured: volume 15.37 Å³/atom (diffraction).", "Measured: volume 15.96 Å³/atom (diffraction).", "Measured: volume 15.79 Å³/atom (diffraction)."], "notes_on_the_results": {"notes": ["The crystal lies 76 meV per atom above another structure of this formula, one from our own calculations in space group P2/m. That structure has a formation energy of −0.429 eV per atom and 15.8 Å³ per atom, and is listed with 12 atoms in its primitive cell. On its own mesh of k-points, that structure's gap is zero in r²SCAN.", "The relaxed crystal is itself among the listed phases, one from the Materials Project, and the Materials Project or the COD lists a sample in its space group.", "No lower state came from starting with parallel or opposed spins."]}, "run_times": {"relaxation_and_ground_state": ["Our DFT code, r²SCAN single point, 15 runs: from 3 s (2 atoms, 1,600 k-points, light settings) to 41 s (4 atoms, 864 k-points, spin-polarised, light settings) on 4 vCPUs (AMD EPYC), summing to 4.1 min.", "Our DFT code, r²SCAN relaxation, 2 runs (2 atoms): 30 s (2,816 k-points, 8 steps) and 49 s (6,656 k-points, 6 steps) on 4 vCPUs (AMD EPYC).", "Our DFT code, r²SCAN single point with band energies (2 atoms, 1,296 k-points, bands at 558 k-points): 6 s on 4 vCPUs (AMD EPYC).", "Our DFT code, r²SCAN single point with density of states (2 atoms, 5,324 k-points): 23 s on 4 vCPUs (AMD EPYC).", "Our DFT code, r²SCAN+SOC single point with density of states (2 atoms, 5,324 k-points): 17 s on 16 vCPUs (AMD EPYC).", "Together these used 28 vCPU-minutes."]}}